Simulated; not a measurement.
{"formula": "Rh2CrSn", "space_group": "I4/mmm", "property": "surface energy and work function", "of": {"face": "(0 0 1)", "termination": "half a plane of CrSn, with 2 Rh at 1.79 Å beneath it as cut"}, "method": {"name": "r²SCAN on a slab", "program": "dft", "known_error": "In our r²SCAN tests on four faces of Fe and Ni, work functions were 0.25 to 1.0 eV too low, and Fe's mean surface energy matched measurement; other magnets' are untested."}, "notes": ["The slab was started in the crystal's magnetic order, and no other was tried at the face.", "The surface stress is rough: in our test on one face of a metal, it went from 0.8 to 1.9 N/m with the mesh and the thickness.", "The moments are sizes, for each element's outermost atoms, however deep those lie. Each is within a sphere whose radius is about 0.4 of its atom's shortest bond, so a change in that bond at the face changes the value by that alone.", "The cut leaves half of one plane on each side, and a face that ends in a whole plane can have very different values.", "The cut breaks 23.7 Rh–Cr (2.73 Å), 23.7 Rh–Sn (2.73 Å) and 11.9 Cr–Sn (2.90 Å) bonds per nm², for the two new faces together.", "The slab is bare and stoichiometric. A learned potential (PET-OMat) chose its cut and starting positions, from which r²SCAN relaxed it. A reconstruction may have been missed, and no other thickness was tried.", "The values leave out spin–orbit coupling.", "The remaining notes are on the crystal's structure and ground state.", "r²SCAN can give a metal moments that are too large, or that the real one lacks, and can choose the wrong order."], "values": {"surface_energy_J_per_m2": 2.23, "work_function_eV": 4.23, "tensile_surface_stress_averaged_over_directions_N_per_m": 0.8, "outer_atoms_move_out_from_slab_middle_A": {"Sn": -0.24, "Cr": -0.27}, "moment_within_spheres_of_topmost_atoms_μB": {"Cr": 3.56}, "their_moment_within_spheres_in_the_crystal_μB": {"Cr": 3.11}}, "structure": {"cell": {"a": 4.108, "c": 7.175}, "sites": [["Rh", "4d", 0, 0.5, 0.25], ["Cr", "2a", 0, 0, 0], ["Sn", "2b", 0, 0, 0.5]], "relaxed_in": "r²SCAN", "starting_structure": "a calculated one from the Materials Project", "slab": {"atoms": 32, "thickness_A": 14.3, "surface_cell": {"a": 5.81, "b": 5.81, "gamma": 90.0}}}, "ground_state": {"method": "r²SCAN", "program": "dft", "energy_above_hull_meV_per_atom": 0, "magnetic_order": "antiferromagnetic"}, "notes_on_the_results": {"notes": ["Another cut of this face gives 2.09 J/m², as the mean of its two sides."]}, "run_times": {"this_property": ["The learned potential PET-OMat, first guess at the structure, which DFT may not use (8 atoms): 9 s on 4 vCPUs (AMD EPYC).", "The learned potential PET-OMat, screening and relaxations of candidate slabs, 3 runs (at most 96 atoms): from 31 s (1 face) to 81 s (13 faces) on 16 vCPUs, summing to 2.5 min.", "r²SCAN relaxation in a fixed cell, 5 runs (spin-polarised, cell with vacuum, 5 steps): from 29 s (16 atoms, 81 k-points) to 2.4 min (24 atoms, 45 k-points) on 16 vCPUs (AMD EPYC), summing to 8.3 min.", "r²SCAN single point, 9 runs (spin-polarised): from 18 s (8 atoms, 1,960 k-points) to 2.2 min (24 atoms, 98 k-points, cell with vacuum) on 16 vCPUs (AMD EPYC), summing to 11 min.", "Together these used 5.8 vCPU-hours.", "These runs were for 5 cuts of its faces together."]}}